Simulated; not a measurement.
{"subject": "InAs with C on 3.12% of the As sites (5.6×10²⁰ cm⁻³)", "series": ["Dopants on 3.12% of the As sites of InAs (5.6×10²⁰ cm⁻³)", "C on As in InAs"], "host": {"name": "InAs", "space_group": "F-43m", "conventional_vectors_ang": {"a": [6.082, 0.0, 0.0], "b": [0.0, 6.082, 0.0], "c": [0.0, 0.0, 6.082]}, "about": "Its lattice was relaxed beforehand in our DFT code, with r²SCAN+rVV10.", "conduction_edge_at": "Γ", "valence_edge_at": "Γ"}, "cell": {"about": "One neutral dopant in a periodic cell with the undoped lattice, so the dopants form an ordered array, all of them substitutional, with no pairs, clusters or compensating defects. It doesn't show whether so much can be dissolved, or how much of it would be active in a real sample. In particular, one neutral dopant can't form a negative DX centre by taking another's electron.", "formula": "In32As31C", "nearest_dopants_apart_ang": 12.2, "vectors_ang": [[12.165, 0.0, 0.0], [0.0, 12.165, 0.0], [0.0, 0.0, 12.165]]}, "structure": {"method": "r²SCAN in VASP 6.6.1 (our patched build), on a k-mesh of 3×3×3, through Γ, with our own optimiser. PBEsol first relaxed 6 starts with no symmetry in a cell of 64 atoms: the dopant on its site, with its neighbours moved out or in, with a bond broken in either of two ways, and shaken. r²SCAN then relaxed the lowest few there, each with the symmetry that it nearly had, and the best once more with no symmetry and a bond stretched. A form with less symmetry is taken only if it's lower by about 0.03 eV. In r²SCAN, a dopant whose valence differs from the replaced atom's began with a moment, and unless one is given lost it, or was lower without it. A hybrid's own relaxation, which wasn't run, might trap a carrier that this leaves free.", "site": "As site, beside 4 In", "point_group": "-43m", "keeps_the_site's_symmetry": true, "dopant's_move_ang": 0.0, "bonds_ang": ["In 2.235", "In 2.235", "In 2.235", "In 2.235"], "the_replaced_atom's_bonds_ang": ["In 2.634", "In 2.634", "In 2.634", "In 2.634"], "atoms_near_the_dopant_ang": ["C 0.000 0.000 0.000", "In -1.290 -1.290 -1.290", "In -1.290 1.290 1.290", "In 1.290 -1.290 1.290", "In 1.290 1.290 -1.290"]}, "lattice_strain": {"method": "r²SCAN in VASP 6.6.1 (our patched build): the doped cell's stress, less the undoped cell's and corrected for the plane waves' cutoff and the forces left on its atoms, over the host's stiffness. This is the strain that would free the cell, to first order, averaged over the dopant's orientations. It includes the free carriers' own effect. The bands below are at the undoped lattice, and the gap's further change is the undoped host's under this strain, in r²SCAN.", "known_error": "Against measured lattices, for 17 dopants in Si, Ge, diamond, GaAs, GaSb and two oxides, the median error in the strain over the dopants' density was 0.25 Å³, or 9%, with every sign right, which passed our check. In those oxides, Nb's in SrTiO₃ was 1% too large, and Sn's in In₂O₃ 37% too small. It has no layered host.", "mean_linear_strain_percent": -0.546, "linear_strain_over_the_dopants'_density_ang3": -9.82, "gap's_further_change_eV": 0.09}, "bands": {"method": "Each method is a self-consistent run in VASP 6.6.1 (our patched build) on the structure above, with a Gaussian smearing of 0.08 eV and no spin–orbit coupling. Our own script unfolds its orbitals by projecting them on the host's Bloch states. A doped cell's band edge is where most of the weight of the host's edge state has gone, so the dopant's own states may lie in the gap beyond it. Where the dopant splits degenerate states, an edge or valley is the mean of those that fold onto one k-point of the cell. Changes are from the same cell with no dopant, and an edge's own shift is against the mean potential at the cores of the host's atoms beyond the dopant's neighbours. A share on an atom is that of the weight within all the atoms' spheres. Carriers count as free where over half of their orbital (or 35%, if that gives a whole number of them) lies on the host's few states nearest the edge, or nearly all on its nearest dozen, and the edge itself holds some. Two filled orbitals that share one such state evenly count as one. The plane waves reach 430 eV, with the PAW files As_GW, C_GW and In_d_GW. The undoped host's Fermi surface for that many carriers comes from fine k-meshes of its primitive cell, in the same method, at 0 K, and gives the rigid bands' values. The unfolded band's shift and slope at 4 pairs of k-points then give the values with the dopant, and those with the same carriers in a uniform background in its place. Those points lie away from the array's Bragg planes, on HSE06's surface for the nearest of 0.5, 1, 2 or 3 carriers in the cell. An ordered array also slows an orbital just by mixing in the host's states that it folds nearby, as a random alloy wouldn't. So the slope is divided by that which the same mixture of up to 14 of the nearest would have in the rigid bands. The Fermi level and the edges keep the array's repulsion between those states, except among nearly level ones, whose mean is taken. The optical mass is ne²/ε₀ωp², with ωp unscreened, so a measured plasma edge lies lower by about √ε∞. It has no enhancement by phonons. None of these functionals has the carriers' dynamical screening, which narrows a real doped crystal's gap, and only the hybrid has part of their exchange. The absorption edge is the lowest vertical transition that the carriers don't block, whether or not it's allowed, with no excitons or band tails. The band that holds no carriers is taken to shift as its edge does. The array folds host states near the valence edge onto each other, and the dopant's self-consistent potential mixes them. The scattering potential is the root-mean-square matrix element between those that first become nearly level, about 0.24 eV from the edge and 0.52 Å⁻¹ apart, times the cell's volume. Where a second band is nearly level at the same wavevector, the mean includes the element with it too, which may be zero by symmetry. In the Born approximation the rate of scattering between them goes as its square. It isn't a mobility, and says nothing of scattering between other states. It's left out where the dopant mixes them strongly with further levels.", "known_error": "The masses missed our check against measured plasma energies: for 10 pairs of host and dopant, HSE06's median error was 32%, and the meta-GGAs' 19 to 34%. In HSE06, Mo in In₂O₃ got no mass, and counts as a miss. P in Ge was within 1%, Sn in In₂O₃ about 10% too light, C in GaAs 45% too heavy, and Nb in SrTiO₃ 65% too light. Two labs' masses for Al in ZnO themselves differ by a factor of 1.8. The rise of the absorption edge, or of the Fermi level over the valence edge, missed our check: for 10 donors in oxides and GaN, HSE06's was always above the measured one, by a median of 0.24 eV, or 82%, and the meta-GGAs' by 0.23 to 0.29 eV. It had the right order in 39 of the 41 pairs of one lab's samples that differ by over 0.05 eV. The gap's narrowing by carriers missed our check: for Si in β-Ga₂O₃ and Zn in GaAs, HSE06 gave only about 12% of that inferred from measurements, and the meta-GGAs about 5%. In our tests on F in ZnO and Al in Si, a cutoff of 620 eV with finer grids moved the meta-GGAs' change of gap, Fermi level and mass by at most 1%. For Al in 54 atoms of Si, a finer k-mesh moved HSE06's by 3%, 1% and under 1%. The array's shape matters. For 147 dopants in two shapes of cell, scaled to one concentration, r²SCAN's change of gap differed by a median of 0.012 eV (28% of it), and for one in ten by over 0.04 eV, or more than its own size. Between two shapes of cell, for 120 donors and acceptors in r²SCAN, the dopant's effect on the Fermi level differed by a median of 0.006 eV (2% of its depth), and for one in ten by over 0.04 eV (9%). Its effect on the mass differed by under 4% of the mass for nine in ten. ", "HSE06, a screened hybrid": {"k_mesh": "2×2×2, shifted off Γ", "spin": "It was run without spin.", "outcome": "Each dopant gives 1 free hole to the host's valence band, or 5.6×10²⁰ cm⁻³.", "undoped_gap_eV": 0.385, "gap_change_eV": -0.104, "conduction_edge": {"shift_eV": -0.057, "weight_kept_percent": 97, "on_the_dopant_percent": 2.2}, "valence_edge": {"shift_eV": 0.047, "weight_kept_percent": 98, "on_the_dopant_percent": 1.9}, "free_holes": {"with_the_dopant": {"fermi_level_below_the_valence_edge_eV": 0.183, "fermi_level_below_the_conduction_edge_eV": 0.465, "absorption_edge's_rise_eV": 0.253, "optical_mass_in_electron_masses": 0.451, "unscreened_plasma_energy_eV": 1.3}, "undoped_in_a_uniform_background": {"gap_change_eV": -0.008, "fermi_level_below_the_valence_edge_eV": 0.193, "absorption_edge's_rise_eV": 0.359, "optical_mass_in_electron_masses": 0.44, "unscreened_plasma_energy_eV": 1.32}, "undoped_with_rigid_bands": {"fermi_level_below_the_valence_edge_eV": 0.19, "absorption_edge's_rise_eV": 0.364, "optical_mass_in_electron_masses": 0.442, "unscreened_plasma_energy_eV": 1.32, "states_at_the_fermi_level_per_eV_cm3": 4.5e+21}}, "band_at_the_fermi_surface": {"slope_over_the_undoped_band's": 0.98, "at_each_pair_of_k_points": [0.98, 0.98, 0.98, 0.98], "with_only_the_seven_nearest_put_down_to_the_array": 0.98, "with_the_array's_own_slowing": 0.96, "weight_kept_percent": 97, "on_the_dopant_percent": 1.6, "mostly_in_its_shell": "p", "on_the_replaced_atom_when_undoped_percent": 2.3}, "scattering_potential_for_holes_eV_ang3": 47.0}, "r²SCAN, a meta-GGA": {"k_mesh": "6×6×6, shifted off Γ", "spin": "It was run without spin.", "outcome": "Each dopant gives 1 free hole to the host's valence band, or 5.6×10²⁰ cm⁻³.", "gap_change_eV": -0.086, "conduction_edge": {"shift_eV": -0.059, "weight_kept_percent": 97, "on_the_dopant_percent": 2.1}, "valence_edge": {"shift_eV": 0.027, "weight_kept_percent": 98, "on_the_dopant_percent": 2.0}, "free_holes": {"with_the_dopant": {"fermi_level_below_the_valence_edge_eV": 0.172, "fermi_level_below_the_conduction_edge_eV": 0.221, "absorption_edge's_rise_eV": 0.258, "optical_mass_in_electron_masses": 0.479, "unscreened_plasma_energy_eV": 1.27}, "undoped_in_a_uniform_background": {"gap_change_eV": 0.01, "fermi_level_below_the_valence_edge_eV": 0.181, "absorption_edge's_rise_eV": 0.364, "optical_mass_in_electron_masses": 0.466, "unscreened_plasma_energy_eV": 1.28}, "undoped_with_rigid_bands": {"fermi_level_below_the_valence_edge_eV": 0.182, "absorption_edge's_rise_eV": 0.354, "optical_mass_in_electron_masses": 0.463, "unscreened_plasma_energy_eV": 1.29, "states_at_the_fermi_level_per_eV_cm3": 4.7e+21}, "rigid_bands'_change_with_spin_orbit_coupling": {"fermi_level's_depth_eV": 0.095, "optical_mass_percent": 25}}, "band_at_the_fermi_surface": {"slope_over_the_undoped_band's": 0.97, "at_each_pair_of_k_points": [0.96, 0.97, 0.97, 0.97], "with_only_the_seven_nearest_put_down_to_the_array": 0.97, "with_the_array's_own_slowing": 0.96, "weight_kept_percent": 97, "on_the_dopant_percent": 1.8, "mostly_in_its_shell": "p", "on_the_replaced_atom_when_undoped_percent": 2.3}, "scattering_potential_for_holes_eV_ang3": 44.0}, "TASK, a meta-GGA made for band gaps": {"k_mesh": "6×6×6, shifted off Γ", "spin": "It was run without spin.", "outcome": "Each dopant gives 1 free hole to the host's valence band, or 5.6×10²⁰ cm⁻³.", "gap_change_eV": -0.11, "conduction_edge": {"shift_eV": -0.078, "weight_kept_percent": 96, "on_the_dopant_percent": 2.7}, "valence_edge": {"shift_eV": 0.032, "weight_kept_percent": 98, "on_the_dopant_percent": 2.1}, "free_holes": {"with_the_dopant": {"fermi_level_below_the_valence_edge_eV": 0.178, "fermi_level_below_the_conduction_edge_eV": 0.741, "absorption_edge's_rise_eV": 0.231, "optical_mass_in_electron_masses": 0.466, "unscreened_plasma_energy_eV": 1.28}, "undoped_in_a_uniform_background": {"gap_change_eV": 0.012, "fermi_level_below_the_valence_edge_eV": 0.187, "absorption_edge's_rise_eV": 0.363, "optical_mass_in_electron_masses": 0.454, "unscreened_plasma_energy_eV": 1.3}, "undoped_with_rigid_bands": {"fermi_level_below_the_valence_edge_eV": 0.188, "absorption_edge's_rise_eV": 0.351, "optical_mass_in_electron_masses": 0.451, "unscreened_plasma_energy_eV": 1.3, "states_at_the_fermi_level_per_eV_cm3": 4.5e+21}}, "band_at_the_fermi_surface": {"slope_over_the_undoped_band's": 0.97, "at_each_pair_of_k_points": [0.96, 0.97, 0.97, 0.97], "with_only_the_seven_nearest_put_down_to_the_array": 0.97, "with_the_array's_own_slowing": 0.96, "weight_kept_percent": 97, "on_the_dopant_percent": 1.8, "mostly_in_its_shell": "p", "on_the_replaced_atom_when_undoped_percent": 2.3}, "scattering_potential_for_holes_eV_ang3": 44.0}, "LAK, a meta-GGA made for gaps and bonding": {"k_mesh": "6×6×6, shifted off Γ", "spin": "It was run without spin.", "outcome": "Each dopant gives 1 free hole to the host's valence band, or 5.6×10²⁰ cm⁻³.", "gap_change_eV": -0.107, "conduction_edge": {"shift_eV": -0.071, "weight_kept_percent": 96, "on_the_dopant_percent": 2.2}, "valence_edge": {"shift_eV": 0.036, "weight_kept_percent": 98, "on_the_dopant_percent": 2.1}, "free_holes": {"with_the_dopant": {"fermi_level_below_the_valence_edge_eV": 0.166, "fermi_level_below_the_conduction_edge_eV": 0.653, "absorption_edge's_rise_eV": 0.215, "optical_mass_in_electron_masses": 0.496, "unscreened_plasma_energy_eV": 1.24}, "undoped_in_a_uniform_background": {"gap_change_eV": 0.004, "fermi_level_below_the_valence_edge_eV": 0.175, "absorption_edge's_rise_eV": 0.335, "optical_mass_in_electron_masses": 0.483, "unscreened_plasma_energy_eV": 1.26}, "undoped_with_rigid_bands": {"fermi_level_below_the_valence_edge_eV": 0.176, "absorption_edge's_rise_eV": 0.331, "optical_mass_in_electron_masses": 0.481, "unscreened_plasma_energy_eV": 1.26, "states_at_the_fermi_level_per_eV_cm3": 4.9e+21}}, "band_at_the_fermi_surface": {"slope_over_the_undoped_band's": 0.97, "at_each_pair_of_k_points": [0.96, 0.97, 0.97, 0.97], "with_only_the_seven_nearest_put_down_to_the_array": 0.97, "with_the_array's_own_slowing": 0.96, "weight_kept_percent": 97, "on_the_dopant_percent": 1.9, "mostly_in_its_shell": "p", "on_the_replaced_atom_when_undoped_percent": 2.3}, "scattering_potential_for_holes_eV_ang3": 44.0}}, "run_times": ["PBEsol relaxation of a doped cell in VASP, 6 runs (64 atoms): 142 to 440 s each on 16 vCPUs (AMD EPYC).", "r²SCAN relaxation of a doped cell in VASP, 2 runs (64 atoms): 1,217 to 8,568 s each on 32 vCPUs (AMD EPYC).", "r²SCAN bands of the doped cell in VASP (64 atoms): 1,668 s on 32 vCPUs (AMD EPYC).", "r²SCAN stress of the doped cell in VASP (64 atoms): 2,133 s on 32 vCPUs (AMD EPYC).", "r²SCAN stress of the undoped cell in VASP (64 atoms): 1,606 s on 32 vCPUs (AMD EPYC).", "r²SCAN bands of the undoped cell in VASP (64 atoms): 2,190 s on 32 vCPUs (AMD EPYC).", "r²SCAN bands of the undoped cell with carriers in a uniform background in VASP (64 atoms): 1,220 s on 32 vCPUs (AMD EPYC).", "TASK bands of the doped cell in VASP (64 atoms): 1,545 s on 32 vCPUs (AMD EPYC).", "TASK bands of the undoped cell in VASP (64 atoms): 3,173 s on 32 vCPUs (AMD EPYC).", "TASK bands of the undoped cell with carriers in a uniform background in VASP (64 atoms): 1,804 s on 32 vCPUs (AMD EPYC).", "LAK bands of the doped cell in VASP (64 atoms): 2,485 s on 32 vCPUs (AMD EPYC).", "LAK bands of the undoped cell in VASP (64 atoms): 2,743 s on 32 vCPUs (Intel Xeon).", "LAK bands of the undoped cell with carriers in a uniform background in VASP (64 atoms): 2,039 s on 32 vCPUs (AMD EPYC).", "HSE06 bands of the doped cell in VASP (64 atoms): 10,868 s on 32 vCPUs (AMD EPYC).", "HSE06 bands of the undoped cell in VASP (64 atoms): 10,784 s on 32 vCPUs (AMD EPYC).", "HSE06 bands of the undoped cell with carriers in a uniform background in VASP (64 atoms): 10,832 s on 32 vCPUs (AMD EPYC)."]}